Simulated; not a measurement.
{"formula": "NaGe3P3", "space_group": "Pmc2_1", "property": "relaxed structure and ground state", "method": {"name": "OFR2", "program": "VASP 6.6.1", "in_general": "The crystal is relaxed with density functional theory in VASP, a plane-wave PAW code, using OFR2, a meta-GGA functional that takes the density's Laplacian in place of the orbitals' kinetic energy, with spin. DFT starts from a learned potential's guess (PET-MAD or PET-OMat) where that lies near the starting structure, and from the starting structure too where the guess goes far. A few collinear magnetic orders are tried wherever a moment survives, and the relaxation keeps the starting symmetry unless such an order lowers it. All this is at 0 K, for perfectly ordered crystals, without zero-point energy, spin–orbit coupling, a Hubbard U or long-range dispersion forces. VASP gives the energies, forces and stresses, and our own optimiser moves the atoms and the cell, with the stress corrected for the finite cutoff. In our tests 14 of 17 magnets with up to four atoms gave a result, for 4 to 38 core-hours each, and most larger ones hadn't after three hours on 16 CPUs. Its stress missed its energy's slope by enough to move the volumes of elemental H, Mn and Fe by 4 to 5%, and its forces on Zr were noisy by up to 0.08 eV/Å. Two elements that it doesn't take here converged in it to energies that seem too low by over 0.1 eV per atom, and a compound could do the same.", "caveats": ["In our tests this functional took one or more elements, which it isn't run on, to energies that seem too low by over 0.1 eV per atom. A compound could do the same."]}, "structure": {"cell": {"a": 3.612, "b": 8.327, "c": 10.328}, "sites": [["Na", "2a", 0, 0.1332, 0], ["Ge", "2a", 0, 0.2066, 0.2828], ["Ge", "2a", 0, 0.5011, 0.8521], ["Ge", "2b", 0.5, 0.3145, 0.5867], ["P", "2a", 0, 0.2666, 0.7238], ["P", "2b", 0.5, 0.1268, 0.4207], ["P", "2b", 0.5, 0.4325, 0.9911]], "relaxed_in": "OFR2", "starting_structure": "a measured one from the Crystallography Open Database", "before_relaxation": {"space_group": "Pmc2_1", "cell": {"a": 3.628, "b": 8.407, "c": 10.332}, "sites": [["Na", "2a", 0, 0.13, 0], ["Ge", "2a", 0, 0.2058, 0.277], ["Ge", "2a", 0, 0.4969, 0.8549], ["Ge", "2b", 0.5, 0.3148, 0.588], ["P", "2a", 0, 0.2654, 0.7242], ["P", "2b", 0.5, 0.1288, 0.423], ["P", "2b", 0.5, 0.4323, 0.9948]]}}, "values": {"volume_Å3_per_atom": 22.19, "density_g_per_cm3": 3.57, "formation_energy_eV_per_atom": -0.193, "band_gap_eV": 1.19, "least_direct_gap_eV": 1.54, "magnetic_order": "none"}, "measured": ["Measured at 93 K: a = 3.628 Å, b = 8.407 Å and c = 10.332 Å (Feng et al., Dalton Transactions, 2011; COD 7017702). The relaxed volume is 1.4% smaller. In the measured cell, the relaxed fractional coordinates put every atom within 0.07 Å of its measured place."], "notes_on_the_results": {"notes": ["Relaxed NaGe₃P₃: space group Pmc2_1, 14 atoms in the primitive cell, 22.19 Å³ per atom, 3.57 g/cm³", "Neighbours: Na has 5 P (2 at 2.94, 1 at 3.06 and 2 at 3.08 Å) and 1 Ge at 2.98 Å. Ge1 has 2 P at 2.39 Å, 1 Ge at 2.54 Å and 1 Na at 2.98 Å. Ge2 has 3 P (1 at 2.36 and 2 at 2.38 Å) and 1 Ge at 2.54 Å [GeP₃, with angles of 98 and 99°]. Ge3 has 4 P (1 at 2.32 and 3 at 2.33 Å) [GeP₄ tetrahedron, angles 102 to 114°]. P1 has 3 Ge (2 at 2.33 and 1 at 2.36 Å) and 1 Na at 3.06 Å. P2 and P3 have 3 Ge at 2.32 to 2.39 Å and 2 Na at 2.94 to 3.08 Å. The shortest Na–Na distance is 3.61 Å.", "Formation energy: −0.193 eV per atom, from bcc Na (space group Im-3m), Ge (space group Fd-3m) and black P (space group Cmce; measured enthalpies usually start from red P or else from white P, which lies higher).", "Magnetism: no moments survive from a start with parallel spins.", "Band gap (OFR2): 1.19 eV, indirect, from the zone-boundary point k = (0, 0.5, 0) to the zone-boundary point k = (0.5, 0, 0). The least direct gap is 1.54 eV, at a point near k = (0, 0, 0.44). Here k is in the reciprocal axes of the conventional cell."]}, "run_times": {"this_calculation": ["VASP, OFR2 single point (14 atoms, 16 k-points, spin-polarised, light settings): 7.3 min on 4 vCPUs (AMD EPYC).", "VASP, OFR2 single point (14 atoms, 72 k-points): 4.4 min on 16 vCPUs (AMD EPYC).", "The learned potential PET-OMat, finite-difference Hessian to precondition DFT's relaxation (14 atoms): 9 s on 4 vCPUs (AMD EPYC).", "VASP, OFR2 relaxation (14 atoms, 16 k-points, 4 steps): 7.7 min on 16 vCPUs (AMD EPYC).", "VASP, OFR2 single point with band energies (14 atoms, 32 k-points, bands at 92 k-points): 6.2 min on 16 vCPUs (Intel Xeon).", "Together these used 5.3 vCPU-hours."]}}